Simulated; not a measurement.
{"formula": "Sr2NbN3", "space_group": "C2/c", "property": "point defect", "of": {"defect": "V on Nb's site"}, "method": {"name": "HSE06 supercell at one k-point, with the atoms held where r²SCAN left them after a search in PBEsol, and corrected for its size", "program": "VASP 6.6.1, with our DFT code for the band gap and the permittivities, and pydefect 0.10.1 for the correction", "known_error": "Twelve levels of V to Ni in five semiconductors, none an oxide or halide, lay 0.2 eV too near the valence band on average and up to 0.75; it binds localised holes less deeply than our study in r²SCAN, by up to 2 eV in the widest gaps."}, "notes": ["Charges from +4 to −2 were calculated, in a supercell of 72 atoms whose images lie 10.6 Å apart. There, at one mean-value k-point, away from Γ, VASP relaxed 33 defect structures with PBEsol, and then, with r²SCAN, the best at each charge that the defect held. A relaxation stops, often at its first step in the second functional, once it is predicted to gain under 4 meV more in the first or 8 meV in the second, and that gain is counted. One that runs out of steps may have up to 50 meV left. The size correction (after Kumagai and Oba) uses a static permittivity of 13.2 to 16.3 by axis.", "An electron that might trap itself beside it wasn't sought. This V has no valence electron left to give once the defect's charge is 0, so at +4 the further holes are on the host's atoms. Only the nearest neighbours are listed, so longer bonds may be left out.", "The remaining notes are on the crystal's structure and ground state.", "The gap in r²SCAN is typically 20 to 30% too narrow, by our tests."], "caution": "Some of these results are doubtful; see the notes after them.", "values": {"host_band_gap_eV": 3.36, "stable_charges": [4, 3, 0, -1], "transition_levels": [{"charges": "+4/+3", "above_valence_band_eV": 0.16, "below_conduction_band_eV": 3.2}, {"charges": "+3/0", "above_valence_band_eV": 0.23, "below_conduction_band_eV": 3.13}, {"charges": "0/-1", "above_valence_band_eV": 2.89, "below_conduction_band_eV": 0.47}]}, "structure": {"cell": {"a": 6.022, "b": 11.237, "c": 12.567, "beta": 92.53}, "sites": [["Sr", "8f", 0.2301, 0.1157, 0.4227], ["Sr", "8f", 0.2414, 0.2017, 0.8578], ["Nb", "8f", 0.2333, 0.4987, 0.3368], ["N", "4e", 0, 0.5874, 0.25], ["N", "4e", 0, 0.998, 0.25], ["N", "8f", 0.1669, 0.338, 0.3749], ["N", "8f", 0.2097, 0.0929, 0.0406]], "relaxed_in": "r²SCAN", "starting_structure": "a calculated one from the Materials Project"}, "ground_state": {"method": "r²SCAN", "program": "our DFT code", "energy_above_hull_meV_per_atom": 0, "magnetic_order": "none"}, "notes_on_the_results": {"notes": ["VASP then ran HSE06 on six of the defect's structures and on the perfect cell, with the atoms held. Those are the states that were stable in r²SCAN or might become so, with any other spin that lay lowest in PBEsol but that neither of the two could hold, and the hybrid hasn't tested any other charge. The valence-band top is the perfect cell's highest level, moved by r²SCAN's step from its k-point to the true top, and the gap of 3.4 eV is HSE06's by our DFT code.", "As the Fermi level rises through the gap, the defect's charge goes from +4 to +3, then 0, then −1. (+4/+3) lies 0.16 eV above the valence-band top and 3.20 eV below the conduction-band bottom. (+3/0) lies 0.23 eV above the valence-band top and 3.13 eV below the conduction-band bottom. It takes more than one electron at once (negative U), and there the charge +2 lies 1.05 eV higher and +1 lies 0.10 eV higher. (0/−1) lies 2.89 eV above the valence-band top and 0.47 eV below the conduction-band bottom.", "Counting from the valence-band top, the study from r²SCAN's energies, in the same gap, has (+4/+1) at 0.11 eV; (+1/0) at 0.20 eV; (0/−1) at 2.99 eV. That study's energy at a charge of +1 isn't plain r²SCAN's, whose self-interaction tends to spread a carrier. The trapped hole's energy is taken from its orbital, as calculated in the same structure without that carrier.", "At a charge of 0, it has 4 N at 1.77 to 1.89 Å, where Nb had 4 N at 1.89 to 2.01 Å. At a charge of −1, with one unpaired electron and 66% of the atoms' spin on one V, it has 4 N at 1.80 to 1.93 Å, where Nb had 4 N at 1.89 to 2.01 Å. At a charge of +3, with one unpaired electron and 86% of the atoms' spin on two N, it has 5 N at 1.83 to 2.14 Å, where Nb had 4 N at 1.89 to 2.01 Å, and lies 0.5 Å off the site, and 2 N atoms have moved 1.8 to 2.0 Å off their sites, and two N have formed a bond of 1.32 Å. At a charge of +4, it has 5 N at 1.76 to 1.99 Å, where Nb had 4 N at 1.89 to 2.01 Å, and lies 0.6 Å off the site, and one N atom has moved 1.5 Å towards the defect's site, and two N have formed a bond of 1.25 Å.", "At a charge of +4, HSE06 leaves a force of 1.3 eV/Å, net of any in the perfect cell, on an atom, so that state might gain up to some tenths of an eV by relaxing.", "Where V has a partly filled d or f shell, its levels are less sure, since its structures and spins come from semilocal functionals, and a hybrid too can misplace such a shell. That near the valence-band top, and at so high a charge, (+4/+3) and (+3/0) may not lie in the gap at all, given the error of the correction for the cell's size.", "HSE06 often makes so wide a gap too narrow, by a few tenths of an eV or, in the widest, by over 2 eV, so levels may lie further from one edge or both than is given, and one just inside the true gap may be missed.", "The remaining notes are on the crystal's structure and ground state.", "Learned potentials relaxed some other structures of this formula and put them higher, and DFT didn't calculate them, so one may still be lower."]}, "run_times": {"this_property": ["Our DFT code, r²SCAN single point (24 atoms, 24 k-points): 12 s on 4 vCPUs (AMD EPYC).", "Our DFT code, HSE06 single point with band energies (24 atoms, 24 k-points, bands at 6 k-points): 3.8 min on 16 vCPUs (AMD EPYC).", "Our DFT code, r²SCAN single point with band energies (24 atoms, 50 k-points, bands at 4 k-points): 10 s on 16 vCPUs (AMD EPYC).", "Our DFT code, r²SCAN DFPT Γ-point phonons, permittivity and Born charges with their ground state (24 atoms, 40 k-points, further k-points of its own for the field's response): 2.0 min on 16 vCPUs (AMD EPYC).", "pydefect, finite-size charge corrections, 45 runs: 2 to 11 s each on 4 vCPUs, summing to 2.3 min.", "Its runs, timed or not, include those on the perfect crystal, and the semilocal search for the defect's structures."]}}